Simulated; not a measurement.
{"formula": "Mg2Cd2TeSe3", "space_group": "C2", "property": "point defect", "of": {"defect": "Te on Se's site", "site": ["Se", "4c", 0.25, 0.2359, 0.2595]}, "method": {"name": "HSE06 supercell at one k-point, with the atoms held where r²SCAN+rVV10 left them after a search in PBEsol, and corrected for its size", "program": "VASP 6.6.1, with our DFT code for the band gap and the permittivities, and pydefect 0.10.1 for the correction", "known_error": "This sort of defect wasn't checked systematically, but donors' levels deeper than 0.1 eV were 0.3 eV from measured ones on average, and anion vacancies' 0.5 eV; it binds localised holes less deeply than our study in r²SCAN, by up to 2 eV in the widest gaps."}, "notes": ["Charges from +2 to −2 were calculated, in a supercell of 48 atoms whose images lie 11.5 Å apart. There, at one mean-value k-point, away from Γ, VASP relaxed 18 defect structures with PBEsol, and then, with r²SCAN+rVV10, the best at each charge that the defect held. A relaxation stops, often at its first step in the second functional, once it is predicted to gain under 4 meV more in the first or 8 meV in the second, and that gain is counted. One that runs out of steps may have up to 50 meV left. The size correction (after Kumagai and Oba) uses a static permittivity of 8.2 to 8.3 by axis. Of two sites it is on the one that is lowest at a charge of 0, by 0.06 eV in PBEsol. Its other charges were started only there, and on another site its levels may differ.", "An electron that might trap itself beside it wasn't sought. Only the nearest neighbours are listed, so longer bonds may be left out.", "The remaining notes are on the crystal's structure and ground state.", "The gap in r²SCAN+rVV10 is typically 20 to 30% too narrow, by our tests.", "With spin–orbit coupling a gap in r²SCAN+rVV10 is usually too narrow, so it needn't be nearer the real one than the gap without."], "values": {"host_band_gap_eV": 2.38, "stable_charges": [0], "transition_levels": []}, "structure": {"cell": {"a": 13.672, "b": 6.128, "c": 6.129, "beta": 116.44}, "sites": [["Mg", "4c", 0.132, 0, 0.3975], ["Cd", "4c", 0.128, 0.4753, 0.8691], ["Te", "2a", 0, 0.7496, 0], ["Se", "2b", 0, 0.2245, 0.5], ["Se", "4c", 0.25, 0.2359, 0.2595]], "relaxed_in": "r²SCAN+rVV10", "starting_structure": "a calculated one from the Open Quantum Materials Database"}, "ground_state": {"method": "r²SCAN+rVV10", "program": "our DFT code", "energy_above_hull_meV_per_atom": 49, "magnetic_order": "none"}, "notes_on_the_results": {"notes": ["VASP then ran HSE06 on four of the defect's structures and on the perfect cell, with the atoms held. Those are the states that were stable in r²SCAN or might become so, and the hybrid hasn't tested any other charge. The valence-band top is the perfect cell's highest level, moved by r²SCAN's step from its k-point to the true top, and the gap of 2.4 eV is HSE06's by our DFT code. These values leave out spin–orbit coupling, which narrows the ground state's gap by 0.15 eV.", "The defect is neutral at every Fermi level, with no level found in the gap. No positive state was found to be stable in the gap (though the crossing (+1/0) lies only 0.13 eV inside the valence band). No negative state was found to be stable in the gap.", "Counting from the valence-band top, the study from r²SCAN+rVV10's energies, in the same gap, has (+1/0) at 0.11 eV. That study's energy at a charge of +1 isn't plain r²SCAN's, whose self-interaction tends to spread a carrier. The trapped hole's energy is taken from its orbital, as calculated in the same structure without that carrier.", "At a charge of 0, it has 2 Mg at 2.75 Å and 2 Cd at 2.80 Å, where Se had 2 Mg at 2.57 Å and 2 Cd at 2.67 Å."]}, "run_times": {"this_property": ["Our DFT code, r²SCAN single point, 2 runs (8 atoms): 8 s (36 k-points) and 30 s (200 k-points) on 4 vCPUs.", "Our DFT code, r²SCAN single point with band energies (8 atoms, 36 k-points, bands at 106 k-points): 9 s on 16 vCPUs (AMD EPYC).", "Our DFT code, r²SCAN single point with band energies, 2 runs (8 atoms): 8 s (75 k-points, bands at 4 k-points) and 13 s (36 k-points, bands at 5 k-points) on 4 vCPUs.", "Our DFT code, HSE06 single point (8 atoms, 48 k-points): 44 s on 16 vCPUs (AMD EPYC).", "Our DFT code, r²SCAN DFPT Γ-point phonons, permittivity and Born charges with their ground state (8 atoms, 72 k-points, 7×7×7 k-mesh for the density and further k-points of its own for the field's response): 2.6 min on 16 vCPUs (AMD EPYC).", "pydefect, finite-size charge corrections, 22 runs: 2 to 4 s each on 4 vCPUs (AMD EPYC), summing to 64 s.", "Its runs, timed or not, include those on the perfect crystal, and the semilocal search for the defect's structures."]}}